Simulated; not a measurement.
{"formula": "Fe3Cr2Si3O12", "space_group": "Cc", "property": "Bader charges", "method": {"name": "r²SCAN+U (U = 2.5 eV on Fe and 1 eV on Cr), with Bader's analysis of the density", "program": "our DFT code", "known_error": "In our tests on over 100 crystals, our DFT code's and VASP's mean charges of an element differed by 0.01 e in the median, and by about 0.3 e at most, in perchlorates, where our DFT code's match a calculation with all the electrons."}, "notes": ["A Bader charge is not an oxidation state: in a salt it's usually smaller, and in an alloy it also counts how the atoms share the space.", "Our own script averages the atoms' charges, and gives any maximum of the density on a bond between two like atoms of a non-metal or metalloid to those atoms.", "The remaining notes are on the crystal's structure and ground state.", "In our tests on oxides, the gap in r²SCAN with a U missed measured ones by 0.5 eV on average, and was about as often too wide as too narrow.", "r²SCAN+U can choose the wrong magnetic order, or give one to a crystal that really has none.", "With a U, an order of the d orbitals can distort a crystal far more than it really does."], "caution": "The crystal's structure or ground state is in some doubt; see the notes after the results.", "structure": {"cell": {"a": 11.693, "b": 16.554, "c": 10.102, "beta": 125.17}, "sites": [["Fe", "4a", 0, 0.063, 0], ["Fe", "4a", 0.1218, 0.4369, 0.248], ["Fe", "4a", 0.249, 0.1863, 0.0014], ["Fe", "4a", 0.3098, 0.1266, 0.3713], ["Fe", "4a", 0.3114, 0.3739, 0.8751], ["Fe", "4a", 0.3697, 0.1871, 0.7485], ["Cr", "4a", 0.0602, 0.2505, 0.1235], ["Cr", "4a", 0.0608, 0.25, 0.6242], ["Cr", "4a", 0.3117, 0.0005, 0.6241], ["Cr", "4a", 0.3116, 0.4997, 0.6244], ["Si", "4a", 0.0004, 0.4369, 0.4997], ["Si", "4a", 0.0611, 0.3762, 0.8747], ["Si", "4a", 0.062, 0.1242, 0.3754], ["Si", "4a", 0.1227, 0.0633, 0.7479], ["Si", "4a", 0.2504, 0.3124, 0.4995], ["Si", "4a", 0.3719, 0.3131, 0.2473], ["O", "4a", 0.015, 0.1884, 0.9319], ["O", "4a", 0.0439, 0.3545, 0.0204], ["O", "4a", 0.0807, 0.1467, 0.2309], ["O", "4a", 0.1061, 0.3116, 0.316], ["O", "4a", 0.1302, 0.3036, 0.8324], ["O", "4a", 0.166, 0.0614, 0.9335], ["O", "4a", 0.1658, 0.4531, 0.6426], ["O", "4a", 0.1691, 0.4504, 0.9139], ["O", "4a", 0.1743, 0.155, 0.7455], ["O", "4a", 0.1958, 0.0079, 0.2079], ["O", "4a", 0.2252, 0.1049, 0.5223], ["O", "4a", 0.2263, 0.2919, 0.6404], ["O", "4a", 0.2592, 0.2416, 0.2075], ["O", "4a", 0.3088, 0.4034, 0.5072], ["O", "4a", 0.3148, 0.4042, 0.2419], ["O", "4a", 0.3604, 0.2404, 0.5338], ["O", "4a", 0.3962, 0.2935, 0.1064], ["O", "4a", 0.3975, 0.1036, 0.2294], ["O", "4a", 0.4263, 0.0081, 0.5383], ["O", "4a", 0.448, 0.1546, 0.002], ["O", "4a", 0.4548, 0.4505, 0.8352], ["O", "4a", 0.4573, 0.4537, 0.1062], ["O", "4a", 0.4594, 0.0608, 0.8151], ["O", "4a", 0.491, 0.3037, 0.9163]], "relaxed_in": "r²SCAN+U (U = 2.5 eV on Fe and 1 eV on Cr)", "starting_structure": "a calculated one from the Materials Project"}, "values": {"mean_charges_e": {"Fe": 1.53, "Cr": 1.94, "Si": 3.3, "O": -1.53}, "mean_basin_volumes_Å3": {"Fe": 9.8, "Cr": 7.4, "Si": 2.8, "O": 12.3}}, "ground_state": {"method": "r²SCAN+U", "program": "our DFT code", "energy_above_hull_meV_per_atom": 34, "magnetic_order": "ferromagnetic", "kind_of_order_is_decided_in_this_method": false}, "notes_on_the_results": {"notes": ["The remaining notes are on the crystal's structure and ground state.", "The crystal's structure is within 0.1 Å of space group Ia-3d.", "The crystal's relaxation began in space group Ia-3d with 80 atoms in the primitive cell, and didn't keep that symmetry.", "The magnetic order is undecided, since the lowest states are too close to rank with confidence."]}, "run_times": {"this_property": ["Our DFT code, r²SCAN+U single point with Bader charges (80 atoms, 60 k-points, spin-polarised): 15 min on 16 vCPUs (AMD EPYC)."]}}